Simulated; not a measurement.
{"material": "Al₀.₁₂₅Ga₀.₈₇₅N/GaN on GaN(0001)", "family": "junctions of wurtzite nitrides and oxides", "design": {"substrate": "GaN", "face": "0001", "first": "Al0.125Ga0.875N", "second": "GaN"}, "junction": "Al₀.₁₂₅Ga₀.₈₇₅N/GaN on GaN(0001)", "substrate": "GaN", "face": "0001", "method": "VASP. Each layer is strained to the substrate's lattice and relaxed in r²SCAN+rVV10. Its band edges are HSE06's, plus the shift that spin–orbit coupling gives the valence edge in r²SCAN. A superlattice of the two, relaxed in r²SCAN, lines them up. An alloy's conduction edge is the centre of its lowest unfolded valley.", "check_against_measurements": {"summary": "Against ten measured wurtzite junctions, all with GaN or ZnO as one side, changes in the barrier for holes were worse than predicting none. That comes from ScAlN on GaN, which missed a second-hand value (Jin et al., 2020, as quoted by Lonergan et al., 2026) by 0.79 eV. Our DFT code gives the same barrier within 0.01, and the cause is unchecked. Scandium was left out of these rules after that was seen. The other nine missed by 0.07 on average, where their measured barriers average only 0.11 and none is over 0.25, so they miss the bar too. Of four barriers for electrons, two came out at about half the measured value, and one at over twice it. Larger barriers are unchecked, and the gaps weren't scored.", "properties": {"barrier for electrons": {"bar": "missed, with only four measured junctions against the six needed, which were 0.18 eV off on barriers that average 0.33", "least_change_taken_as_resolved": "0.35 eV"}, "barrier for holes": {"bar": "missed, with an error in a change of 0.25 eV, or 0.09 without one junction with scandium, where predicting no change has 0.17 and the bar is half of that", "least_change_taken_as_resolved": "0.35 eV"}}, "failed": {"barrier for holes, counting one junction with scandium, which was then left out of the family": "an error in a change of 0.25 eV, against a bar of 0.09 and 0.17 for predicting no change"}}, "limits": "The atoms are at rest and the interfaces abrupt. Each layer is taken as coherent and uniform, whether or not it could be grown so. This method's gaps are mostly too small, by up to about 0.3 eV in cubic III–V compounds, 0.5 in cubic II–VI ones and 0.9 in ZnO, so it can close a narrow gap that is really open. On this polar face the layers' polarisation gives them fields. The barriers are the steps at the interfaces, without those. An alloy's small cell can split its top valence bands without any strain, which lifts its valence edge. The small cell also mixes the valleys, so the conduction edge can lie 0.3 eV above the cell's lowest level, and is then uncertain by about 0.1. The line-up is the mean over two cuts of the alloy's cell, of which the first is shown.", "definition": "A barrier is the step in energy that a carrier meets in passing from the first layer into the second, as the mean of the superlattice's two interfaces. For electrons it is the second layer's conduction edge less the first's, and for holes the first layer's valence edge less the second's.", "barriers_eV": {"HSE06": {"electrons": -0.128, "holes": -0.115}, "HSE06 with spin–orbit coupling": {"electrons": -0.128, "holes": -0.116}}, "alignment_as_calculated": "of type I, with both carriers in the second layer, though its smaller barrier is near enough to zero for the method's error to change the type", "fields_along_0001_in_the_superlattices_layers_MV_per_cm": [0.4, -0.6], "first_layer": {"material": "Al0.125Ga0.875N", "cell": "one special quasirandom structure of 32 atoms", "unstrained_a_by_Vegards_law_A": 3.172, "mean_strain_in_plane_percent": 0.32, "strain_along_growth_axis_percent": -0.09, "mean_tensile_stress_in_plane_GPa": 1.6, "mean_bond_lengths_A": {"Al–N": 1.899, "Ga–N": 1.949}, "band_gap_eV": {"HSE06": 3.467, "HSE06 with spin–orbit coupling": 3.466}, "HSE06_valleys_above_conduction_edge_eV": {"Γ": [0.0], "U": [2.03, 2.03, 2.03], "K": [2.87], "M": [2.89, 2.9, 2.89]}, "r2SCAN_splitting_of_top_two_valence_bands_by_strain_and_the_cells_low_symmetry_eV": 0.006, "structure_before_relaxing": {"cell_A": [[6.364, 0.0, 0.0], [-3.182, 5.511, 0.0], [0.0, 0.0, 10.291]], "symbols": ["Al", "N", "Ga", "N", "Ga", "N", "Ga", "N", "Ga", "N", "Al", "N", "Ga", "N", "Ga", "N", "Ga", "N", "Ga", "N", "Ga", "N", "Ga", "N", "Ga", "N", "Ga", "N", "Ga", "N", "Ga", "N"], "positions_A": [[0.0, 1.837, 1.286], [0.0, 1.837, 3.216], [1.591, 0.919, 3.859], [1.591, 0.919, 0.643], [0.0, 1.837, 6.432], [0.0, 1.837, 8.361], [1.591, 0.919, 9.004], [1.591, 0.919, 5.788], [-1.591, 4.593, 1.286], [-1.591, 4.593, 3.216], [0.0, 3.674, 3.859], [0.0, 3.674, 0.643], [-1.591, 4.593, 6.432], [-1.591, 4.593, 8.361], [0.0, 3.674, 9.004], [0.0, 3.674, 5.788], [3.182, 1.837, 1.286], [3.182, 1.837, 3.216], [4.773, 0.919, 3.859], [4.773, 0.919, 0.643], [3.182, 1.837, 6.432], [3.182, 1.837, 8.361], [4.773, 0.919, 9.004], [4.773, 0.919, 5.788], [1.591, 4.593, 1.286], [1.591, 4.593, 3.216], [3.182, 3.674, 3.859], [3.182, 3.674, 0.643], [1.591, 4.593, 6.432], [1.591, 4.593, 8.361], [3.182, 3.674, 9.004], [3.182, 3.674, 5.788]]}, "structure_after_relaxing": {"cell_A": [[6.364, 0.0, 0.0], [-3.182, 5.511, 0.0], [0.0, 0.0, 10.3]], "symbols": ["Al", "N", "Ga", "N", "Ga", "N", "Ga", "N", "Ga", "N", "Al", "N", "Ga", "N", "Ga", "N", "Ga", "N", "Ga", "N", "Ga", "N", "Ga", "N", "Ga", "N", "Ga", "N", "Ga", "N", "Ga", "N"], "positions_A": [[0.0, 1.84, 1.289], [-0.0, 1.879, 3.19], [1.584, 0.922, 3.846], [1.553, 0.937, 0.676], [0.0, 1.844, 6.422], [-0.0, 1.839, 8.37], [1.587, 0.919, 9.016], [1.589, 0.919, 5.796], [-1.587, 4.592, 1.289], [-1.556, 4.574, 3.244], [-0.0, 3.668, 3.84], [0.0, 3.633, 0.67], [-1.582, 4.589, 6.421], [-1.586, 4.593, 8.376], [-0.0, 3.671, 9.018], [-0.0, 3.671, 5.739], [3.182, 1.836, 1.28], [3.182, 1.838, 3.225], [4.78, 0.922, 3.846], [4.811, 0.937, 0.676], [3.182, 1.835, 6.431], [3.182, 1.834, 8.385], [4.777, 0.919, 9.016], [4.775, 0.919, 5.796], [1.587, 4.592, 1.289], [1.556, 4.574, 3.244], [3.182, 3.676, 3.855], [3.182, 3.677, 0.654], [1.582, 4.589, 6.421], [1.586, 4.593, 8.376], [3.182, 3.676, 9.005], [3.182, 3.674, 5.805]]}}, "second_layer": {"material": "GaN", "cell": "four atoms", "unstrained_a_by_Vegards_law_A": 3.182, "mean_strain_in_plane_percent": 0.0, "strain_along_growth_axis_percent": -0.0, "mean_tensile_stress_in_plane_GPa": 0.0, "mean_bond_lengths_A": {"Ga–N": 1.947}, "band_gap_eV": {"HSE06": 3.224, "HSE06 with spin–orbit coupling": 3.223}, "HSE06_valleys_above_conduction_edge_eV": {"Γ": [-0.0], "U": [2.18, 2.18, 2.18], "K": [3.11], "M": [3.15, 3.15, 3.15]}, "r2SCAN_splitting_of_top_two_valence_bands_eV": 0.004, "structure_before_relaxing": {"cell_A": [[3.182, 0.0, 0.0], [-1.591, 2.756, 0.0], [0.0, 0.0, 5.181]], "symbols": ["Ga", "N", "Ga", "N"], "positions_A": [[0.0, 1.837, 1.295], [0.0, 1.837, 3.238], [1.591, 0.919, 3.886], [1.591, 0.919, 0.648]]}, "structure_after_relaxing": {"cell_A": [[3.182, 0.0, 0.0], [-1.591, 2.756, 0.0], [0.0, 0.0, 5.181]], "symbols": ["Ga", "N", "Ga", "N"], "positions_A": [[0.0, 1.837, 1.291], [0.0, 1.837, 3.243], [1.591, 0.919, 3.881], [1.591, 0.919, 0.652]]}}, "superlattice_before_relaxing": {"cell_A": [[6.364, 0.0, 0.0], [-3.182, 5.511, 0.0], [0.0, 0.0, 30.993]], "symbols": ["Al", "N", "Ga", "N", "Ga", "N", "Ga", "N", "Ga", "N", "Al", "N", "Ga", "N", "Ga", "N", "Ga", "N", "Ga", "N", "Ga", "N", "Ga", "N", "Ga", "N", "Ga", "N", "Ga", "N", "Ga", "N", "Al", "N", "Ga", "N", "Ga", "N", "Al", "N", "Ga", "N", "Ga", "N", "Ga", "N", "Ga", "N", "Ga", "N", "Ga", "N", "Ga", "N", "Ga", "N", "Ga", "N", "Ga", "N", "Ga", "N", "Ga", "N", "Ga", "N", "Ga", "N", "Ga", "N", "Ga", "N", "Ga", "N", "Ga", "N", "Ga", "N", "Ga", "N", "Ga", "N", "Ga", "N", "Ga", "N", "Ga", "N", "Ga", "N", "Ga", "N", "Ga", "N", "Ga", "N"], "positions_A": [[0.0, 1.84, 1.289], [0.0, 1.879, 3.19], [1.584, 0.922, 3.846], [1.553, 0.937, 0.676], [0.0, 1.844, 6.422], [0.0, 1.839, 8.37], [1.587, 0.919, 9.016], [1.589, 0.919, 5.796], [-1.587, 4.592, 1.289], [-1.556, 4.574, 3.244], [0.0, 3.668, 3.84], [0.0, 3.633, 0.67], [-1.582, 4.589, 6.421], [-1.586, 4.593, 8.376], [0.0, 3.671, 9.018], [0.0, 3.671, 5.739], [3.182, 1.836, 1.28], [3.182, 1.838, 3.225], [4.78, 0.922, 3.846], [4.811, 0.937, 0.676], [3.182, 1.835, 6.431], [3.182, 1.834, 8.385], [4.777, 0.919, 9.016], [4.775, 0.919, 5.796], [1.587, 4.592, 1.289], [1.556, 4.574, 3.244], [3.182, 3.676, 3.855], [3.182, 3.677, 0.654], [1.582, 4.589, 6.421], [1.586, 4.593, 8.376], [3.182, 3.676, 9.005], [3.182, 3.674, 5.805], [0.0, 1.84, 11.589], [0.0, 1.879, 13.49], [1.584, 0.922, 14.146], [1.553, 0.937, 10.976], [-1.587, 4.592, 11.59], [-1.556, 4.574, 13.545], [0.0, 3.668, 14.14], [0.0, 3.633, 10.97], [3.182, 1.836, 11.58], [3.182, 1.838, 13.525], [4.78, 0.922, 14.146], [4.811, 0.937, 10.976], [1.587, 4.592, 11.59], [1.556, 4.574, 13.545], [3.182, 3.676, 14.155], [3.182, 3.677, 10.955], [0.0, 1.837, 16.741], [-0.0, 1.837, 18.693], [1.591, 0.919, 19.331], [1.591, 0.919, 16.103], [0.0, 1.837, 21.922], [-0.0, 1.837, 23.874], [1.591, 0.919, 24.512], [1.591, 0.919, 21.283], [0.0, 1.837, 27.103], [-0.0, 1.837, 29.055], [1.591, 0.919, 29.693], [1.591, 0.919, 26.464], [-1.591, 4.593, 16.741], [-1.591, 4.593, 18.693], [-0.0, 3.674, 19.331], [0.0, 3.674, 16.103], [-1.591, 4.593, 21.922], [-1.591, 4.593, 23.874], [-0.0, 3.674, 24.512], [0.0, 3.674, 21.283], [-1.591, 4.593, 27.103], [-1.591, 4.593, 29.055], [-0.0, 3.674, 29.693], [0.0, 3.674, 26.464], [3.182, 1.837, 16.741], [3.182, 1.837, 18.693], [4.773, 0.919, 19.331], [4.773, 0.919, 16.103], [3.182, 1.837, 21.922], [3.182, 1.837, 23.874], [4.773, 0.919, 24.512], [4.773, 0.919, 21.283], [3.182, 1.837, 27.103], [3.182, 1.837, 29.055], [4.773, 0.919, 29.693], [4.773, 0.919, 26.464], [1.591, 4.593, 16.741], [1.591, 4.593, 18.693], [3.182, 3.674, 19.331], [3.182, 3.674, 16.103], [1.591, 4.593, 21.922], [1.591, 4.593, 23.874], [3.182, 3.674, 24.512], [3.182, 3.674, 21.283], [1.591, 4.593, 27.103], [1.591, 4.593, 29.055], [3.182, 3.674, 29.693], [3.182, 3.674, 26.464]]}, "superlattice_after_relaxing": {"cell_A": [[6.364, 0.0, 0.0], [-3.182, 5.511, 0.0], [0.0, 0.0, 30.993]], "symbols": ["Al", "N", "Ga", "N", "Ga", "N", "Ga", "N", "Ga", "N", "Al", "N", "Ga", "N", "Ga", "N", "Ga", "N", "Ga", "N", "Ga", "N", "Ga", "N", "Ga", "N", "Ga", "N", "Ga", "N", "Ga", "N", "Al", "N", "Ga", "N", "Ga", "N", "Al", "N", "Ga", "N", "Ga", "N", "Ga", "N", "Ga", "N", "Ga", "N", "Ga", "N", "Ga", "N", "Ga", "N", "Ga", "N", "Ga", "N", "Ga", "N", "Ga", "N", "Ga", "N", "Ga", "N", "Ga", "N", "Ga", "N", "Ga", "N", "Ga", "N", "Ga", "N", "Ga", "N", "Ga", "N", "Ga", "N", "Ga", "N", "Ga", "N", "Ga", "N", "Ga", "N", "Ga", "N", "Ga", "N"], "positions_A": [[-0.0, 1.84, 1.286], [0.0, 1.88, 3.188], [1.584, 0.923, 3.846], [1.553, 0.938, 0.672], [-0.0, 1.845, 6.424], [-0.0, 1.84, 8.374], [1.586, 0.919, 9.023], [1.589, 0.92, 5.797], [-1.587, 4.592, 1.288], [-1.556, 4.574, 3.244], [-0.0, 3.669, 3.84], [-0.0, 3.632, 0.663], [-1.582, 4.59, 6.422], [-1.585, 4.593, 8.379], [-0.0, 3.671, 9.025], [-0.0, 3.671, 5.738], [3.182, 1.836, 1.279], [3.182, 1.839, 3.225], [4.78, 0.923, 3.846], [4.811, 0.938, 0.672], [3.182, 1.834, 6.436], [3.182, 1.833, 8.391], [4.778, 0.919, 9.023], [4.775, 0.92, 5.797], [1.587, 4.592, 1.288], [1.556, 4.574, 3.244], [3.182, 3.677, 3.858], [3.182, 3.677, 0.651], [1.582, 4.59, 6.422], [1.585, 4.593, 8.379], [3.182, 3.677, 9.008], [3.182, 3.674, 5.808], [-0.0, 1.84, 11.594], [-0.0, 1.881, 13.494], [1.584, 0.923, 14.151], [1.552, 0.937, 10.982], [-1.588, 4.592, 11.598], [-1.555, 4.573, 13.552], [-0.0, 3.667, 14.145], [-0.0, 3.633, 10.978], [3.182, 1.836, 11.583], [3.182, 1.838, 13.528], [4.78, 0.923, 14.151], [4.811, 0.937, 10.982], [1.588, 4.592, 11.598], [1.555, 4.573, 13.552], [3.182, 3.676, 14.161], [3.182, 3.678, 10.959], [-0.0, 1.846, 16.731], [0.0, 1.84, 18.685], [1.591, 0.918, 19.321], [1.588, 0.92, 16.1], [0.0, 1.836, 21.918], [0.0, 1.837, 23.875], [1.592, 0.918, 24.513], [1.591, 0.918, 21.277], [0.0, 1.837, 27.104], [0.0, 1.836, 29.055], [1.586, 0.92, 29.705], [1.592, 0.918, 26.468], [-1.582, 4.588, 16.725], [-1.587, 4.591, 18.682], [0.0, 3.674, 19.328], [-0.0, 3.67, 16.044], [-1.592, 4.593, 21.918], [-1.592, 4.592, 23.874], [0.0, 3.674, 24.513], [0.0, 3.674, 21.282], [-1.59, 4.594, 27.108], [-1.589, 4.595, 29.064], [0.0, 3.67, 29.701], [0.0, 3.674, 26.468], [3.182, 1.836, 16.735], [3.182, 1.836, 18.687], [4.773, 0.918, 19.321], [4.776, 0.92, 16.1], [3.182, 1.837, 21.915], [3.182, 1.838, 23.872], [4.772, 0.918, 24.513], [4.774, 0.918, 21.277], [3.182, 1.835, 27.11], [3.182, 1.834, 29.067], [4.778, 0.92, 29.705], [4.772, 0.918, 26.468], [1.582, 4.588, 16.725], [1.588, 4.591, 18.682], [3.182, 3.675, 19.318], [3.182, 3.674, 16.107], [1.592, 4.593, 21.918], [1.592, 4.592, 23.874], [3.182, 3.674, 24.515], [3.182, 3.675, 21.275], [1.59, 4.594, 27.108], [1.589, 4.595, 29.064], [3.182, 3.676, 29.696], [3.182, 3.674, 26.472]]}, "run_times": ["r²SCAN+rVV10 relaxation of a strained layer in VASP, 2 runs (4 to 32 atoms): 84 to 1,412 s each on 16 vCPUs (AMD EPYC, Intel Xeon).", "r²SCAN and HSE06 levels of a strained layer in VASP, 2 runs (4 to 32 atoms): 319 to 2,691 s each on 16 vCPUs (AMD EPYC, Intel Xeon).", "r²SCAN levels of a strained layer, without and with spin–orbit coupling, in VASP, 2 runs (4 to 32 atoms): 88 to 847 s each on 16 vCPUs (AMD EPYC, Intel Xeon).", "r²SCAN relaxation of the superlattice in VASP, 2 runs (96 atoms): 677 to 2,752 s each on 60 vCPUs (AMD EPYC, Intel Xeon)."]}